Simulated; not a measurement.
{"conductor": "Ir (fcc)", "grain_boundary": "asymmetric 52.2° boundary (3 -4 0)/(2 -11 10) (Σ75)", "guest": "C", "series": ["One C atom in each repeat of the asymmetric 52.2° boundary (3 -4 0)/(2 -11 10) (Σ75) of Ir (fcc)"], "method_of_the_energies": "Plane-wave PAW DFT in our DFT code, at 0 K, without vibrations or spin–orbit coupling. The periodic cell has 241 atoms, and two boundaries about 16 Å apart, which an inversion makes alike. r²SCAN relaxed its atoms (to 0.015 eV/Å, on a coarser mesh, and without the program's test for saddles) and its third vector. The energies are single points on a mesh of 18 k-points in the whole zone, in a single layer along the normal, with a Gaussian smearing of 0.15 eV extrapolated to none, and with the search for lower electronic states on. Those in PBEsol and RPBE are on r²SCAN's structures, scaled evenly to each method's own bulk volume. The plane waves fade out smoothly around 570 eV in r²SCAN, 510 eV in PBEsol and 510 eV in RPBE. The segregation energy is the cost of moving the guest to the boundary from the perfect crystal, so a negative one favours the boundary. In the perfect crystal the guest has the lowest of 3 forms that r²SCAN relaxed, in holes that a learned potential proposed or in an atom's place. That cell is fixed, and has 144 sites and 70 k-points. Any of the host's atoms that are gained or lost count at the bulk's energy. The clean boundary has the same cutoffs and k-points.", "method_of_the_resistance": "Landauer transmission at zero bias between two semi-infinite perfect crystals, from plane-wave PAW DFT in our DFT code, in r²SCAN, PBEsol, LAK (the meta-GGA of Lebeda, Aschebrock and Kümmel) and PBEsol+SOC (with spin–orbit coupling), all on one structure. The junction's potential comes from a slab of 355 atoms, with about 15 Å or more of each crystal, k-points that span 38 Å or more, a Gaussian smearing of 0.1 eV and no search for lower electronic states. Each crystal's potential comes from a bulk run of its own. The plane waves fade out smoothly around 570 eV in r²SCAN, 510 eV in PBEsol, 570 eV in LAK and 510 eV in PBEsol+SOC. The conductance per area, G, is averaged over the electrons' energies at 300 K, with the atoms at rest, and is summed over 42 inequivalent k-points in r²SCAN, on a fixed mesh of 10×8. With G₁ and G₂ the perfect crystals' ballistic conductances, the specific resistance is 1/G − (1/G₁ + 1/G₂)/2, a formula that takes the arriving electrons' directions to be randomised. 1 fΩ m² is 10⁻¹⁵ Ω m². The junction is one boundary of the periodic cell, cut midway to the next on each side, and not relaxed again. The program's second, refined self-consistent run was left out.", "structure_found_by": "The clean boundary is the lowest that r²SCAN relaxed after a search on learned potentials. The learned potential PET-MAD relaxed one C atom in each of 183 of the boundary's holes, which gave 160 unlike sites that lie within 4 Å of its plane and beside a disturbed atom. This series takes that potential's three lowest, and others spread evenly over its ranks. This one was number 113 from the lowest, and r²SCAN relaxed it, with no annealing. The guests repeat with the cell.", "tests": "For three lone O and C atoms at such boundaries in Ru and Cu, finer meshes at the boundary changed the segregation energy by at most 0.025 eV (2.5%). A finer sum over k-points, with 15 Å of each crystal in place of 11, changed the added resistance by at most 3% of itself. Thicker grains weren't tested with a guest. Without one, grains about 1.7 times as thick changed the resistance by 7% in MoSi2, by 4% in Cu and by under 2% in seven other conductors. On 15 ordered grain boundaries in 11 conductors, 25 Å of each crystal in the slab changed the resistance by at most 0.5%. As a second code, SIESTA with TBtrans repeated 21 of our smaller general boundaries and faults in PBEsol, on the same structures and by the same formula. Of those, 9 had guests, and all were drawn at random. Our DFT code's whole resistance differed from SIESTA's by a median 0.9%, and by at most 19%.", "lab_check": "We found no usable measurement of what a known amount of an impurity adds to a boundary's resistance. On elemental metals' clean boundaries this method missed its lab check, as in earlier studies, since real polycrystals resisted up to several times as much. These energies haven't been compared with measurements.", "geometry": {"chosen": "At random, from the boundaries with unlike planes on the two sides that fit a small periodic cell, are turned by over 15° and lie over 10° from a symmetric one, leaving out those near Σ3 to Σ11. It stands for a general boundary, but isn't a draw from a real film's.", "lower grain": {"plane": "(3 -4 0)", "along_x": "[4 3 1]"}, "upper grain": {"plane": "(2 -11 10)", "along_x": "[5 0 -1]"}, "disorientation_deg": 52.2, "that_smallest_equivalent_rotation's_axis_from_the_boundary's_normal_deg": 90, "sigma": 75, "largest_strain_of_either_grain_in_the_plane_percent": 0.0, "r²SCAN_lattice_constants_A": [3.845, 3.845, 3.845]}, "guests_per_nm2": 0.9, "segregation_energy_eV": {"r²SCAN": -0.48, "PBEsol": -0.28, "RPBE": -0.35}, "resistance": {"r²SCAN": {"specific_resistance_fOhm_m2": 0.645, "conductance_per_fOhm_m2": 0.8784, "perfect_crystal's_ballistic_conductance_per_fOhm_m2": {"lower grain": 2.04, "upper grain": 2.01}, "percent_of_channels_reflected": {"lower grain": 56.9, "upper grain": 56.3}, "percent_that_must_reflect_for_want_of_a_channel_at_the_same_wavevector_of_this_cell": {"lower grain": 4.0, "upper grain": 3.0}, "change_in_the_resistance_on_every_other_k_point_percent": -0.3}, "PBEsol": {"specific_resistance_fOhm_m2": 0.628, "conductance_per_fOhm_m2": 0.8954, "perfect_crystal's_ballistic_conductance_per_fOhm_m2": {"lower grain": 2.06, "upper grain": 2.03}, "percent_of_channels_reflected": {"lower grain": 56.5, "upper grain": 55.9}, "percent_that_must_reflect_for_want_of_a_channel_at_the_same_wavevector_of_this_cell": {"lower grain": 4.0, "upper grain": 3.0}, "change_in_the_resistance_on_every_other_k_point_percent": -0.1}, "LAK": {"specific_resistance_fOhm_m2": 0.678, "conductance_per_fOhm_m2": 0.8471, "perfect_crystal's_ballistic_conductance_per_fOhm_m2": {"lower grain": 2.01, "upper grain": 1.97}, "percent_of_channels_reflected": {"lower grain": 57.8, "upper grain": 57.1}, "percent_that_must_reflect_for_want_of_a_channel_at_the_same_wavevector_of_this_cell": {"lower grain": 4.0, "upper grain": 3.0}, "change_in_the_resistance_on_every_other_k_point_percent": -0.4}, "PBEsol+SOC": {"specific_resistance_fOhm_m2": 0.667, "conductance_per_fOhm_m2": 0.8448, "perfect_crystal's_ballistic_conductance_per_fOhm_m2": {"lower grain": 1.95, "upper grain": 1.92}, "percent_of_channels_reflected": {"lower grain": 56.6, "upper grain": 56.1}, "percent_that_must_reflect_for_want_of_a_channel_at_the_same_wavevector_of_this_cell": {"lower grain": 4.0, "upper grain": 3.0}, "change_in_the_resistance_on_every_other_k_point_percent": -0.3}}, "its_range_across_methods_as_percent_of_their_mean": 7.7, "resistivity_that_one_such_boundary_across_a_line_every_10_nm_would_add_uOhm_cm": {"r²SCAN": 6.45, "PBEsol": 6.28, "LAK": 6.78, "PBEsol+SOC": 6.67}, "the_clean_boundary": {"r²SCAN_energy_J_m2": 1.83, "specific_resistance_fOhm_m2": {"r²SCAN": 0.587, "PBEsol": 0.573, "LAK": 0.616, "PBEsol+SOC": 0.612}}, "added_resistance": {"fOhm_m2": {"r²SCAN": 0.058, "PBEsol": 0.055, "LAK": 0.062, "PBEsol+SOC": 0.055}, "as_percent_of_the_clean": {"r²SCAN": 9.8, "PBEsol": 9.6, "LAK": 10.1, "PBEsol+SOC": 9.0}, "agreement": "Every method has the resistance rise.", "fOhm_m2_on_every_other_k_point": {"r²SCAN": 0.055, "PBEsol": 0.053, "LAK": 0.059, "PBEsol+SOC": 0.054}}, "the_boundary": {"about": "In r²SCAN, against the perfect crystal with as many atoms. An atom is disturbed if its dozen or so nearest neighbours lie, as a root mean square, over 0.27 Å from their places on either side. Those counts, the distances and the holes are of the host's atoms alone. A guest's neighbours reach to 1.25 times its shortest bond to another element, allowing for the atoms' sizes.", "guests": [{"height_over_the_boundary's_plane_A": 2.9, "neighbours_A": [["Ir", 1.9], ["Ir", 1.96], ["Ir", 1.96], ["Ir", 1.97]], "Voronoi_volume_A3": 10.1, "Bader_charge_e": -0.46}], "the_guest_in_the_bulk": {"sort": "an added atom", "neighbours_A": [["Ir", 2.03], ["Ir", 2.03], ["Ir", 2.03], ["Ir", 2.03], ["Ir", 2.03], ["Ir", 2.03]], "Voronoi_volume_A3": 8.4, "Bader_charge_e": -0.67}, "farthest_that_a_host_atom_moved_A": 0.66, "with_the_guests": {"repeat's_area_A2": 110.9, "excess_volume_A3_per_A2": 0.41, "disturbed_atoms_per_nm2": 37.9, "thickness_of_their_layer_A": 7.7, "change_in_pairs_within_3.28_A_per_nm2": {"Ir–Ir": -27.1}, "shortest_distances_A": {"Ir–Ir": {"here": 2.45, "in_the_bulk": 2.72}}, "roomiest_hole's_distance_to_its_atoms_A": {"here": 2.26, "in_the_bulk": 1.92}}, "clean": {"repeat's_area_A2": 110.9, "excess_volume_A3_per_A2": 0.33, "disturbed_atoms_per_nm2": 36.1, "thickness_of_their_layer_A": 7.7, "change_in_pairs_within_3.28_A_per_nm2": {"Ir–Ir": -25.3}, "shortest_distances_A": {"Ir–Ir": {"here": 2.49, "in_the_bulk": 2.72}}, "roomiest_hole's_distance_to_its_atoms_A": {"here": 2.28, "in_the_bulk": 1.92}}}, "structure": {"repeat_in_the_plane_A": [[9.8028, 0.0, 0.0], [2.2622, 11.3109, 0.0]], "lower_crystal": {"fills_the_heights_below_A": 0.0, "vectors_A": [[0.7541, 3.7703, 0.0], [-9.0487, 3.7703, 0.0], [-2.6392, 0.5278, 0.3845]], "atoms_A": [["Ir", 2.828, 7.277, -0.192]]}, "atoms_between_A": [["Ir", 9.237, 4.031, 0.181], ["Ir", 8.484, 0.266, 0.195], ["Ir", 9.999, 7.806, 0.213], ["Ir", 7.348, 8.32, 0.559], ["Ir", 6.602, 4.566, 0.575], ["Ir", 5.841, 0.796, 0.579], ["Ir", 3.202, 1.325, 0.943], ["Ir", 4.712, 8.861, 0.961], ["Ir", 3.952, 5.095, 0.961], ["Ir", 2.069, 9.397, 1.339], ["Ir", 1.314, 5.62, 1.339], ["Ir", 0.559, 1.845, 1.348], ["Ir", 8.486, 6.143, 1.713], ["Ir", 9.231, 9.921, 1.73], ["Ir", 7.732, 2.363, 1.746], ["Ir", 6.592, 10.441, 2.1], ["Ir", 5.852, 6.68, 2.116], ["Ir", 5.093, 2.916, 2.117], ["Ir", 2.44, 3.422, 2.473], ["Ir", 3.944, 10.979, 2.497], ["Ir", 3.19, 7.212, 2.502], ["Ir", 9.619, 3.945, 2.863], ["Ir", 8.852, 0.186, 2.894], ["Ir", 10.375, 7.772, 2.897], ["Ir", 7.003, 4.477, 3.251], ["Ir", 7.746, 8.241, 3.27], ["Ir", 6.226, 0.702, 3.3], ["Ir", 4.34, 5.03, 3.622], ["Ir", 5.062, 8.761, 3.639], ["Ir", 3.546, 1.263, 3.647], ["Ir", 1.705, 5.576, 4.024], ["Ir", 2.459, 9.344, 4.046], ["Ir", 0.93, 1.741, 4.06], ["Ir", 8.916, 6.046, 4.376], ["Ir", 8.069, 2.236, 4.472], ["Ir", 9.627, 9.871, 4.475], ["Ir", 6.942, 10.31, 4.732], ["Ir", 5.448, 2.852, 4.781], ["Ir", 6.253, 6.568, 4.786], ["Ir", 2.795, 3.427, 5.057], ["Ir", 4.323, 10.875, 5.148], ["Ir", 3.632, 7.087, 5.259], ["Ir", 10.858, 7.697, 5.542], ["Ir", 10.027, 3.875, 5.563], ["Ir", 7.406, 4.444, 5.893], ["Ir", 6.13, 0.697, 5.945], ["Ir", 8.183, 8.127, 5.953], ["Ir", 5.564, 8.63, 6.255], ["Ir", 4.75, 4.852, 6.269], ["Ir", 9.562, 1.478, 6.498], ["Ir", 2.257, 10.066, 6.566], ["Ir", 2.143, 5.46, 6.794], ["Ir", 9.36, 5.988, 6.985], ["Ir", 3.609, 2.291, 7.065], ["Ir", 6.063, 11.055, 7.086], ["Ir", 6.633, 6.45, 7.44], ["Ir", 7.367, 2.597, 7.582], ["Ir", 10.013, 11.262, 7.676], ["Ir", 10.249, 8.553, 7.86], ["Ir", 1.244, 3.252, 7.979], ["Ir", 4.18, 6.617, 8.084], ["Ir", 1.6, 0.583, 8.1], ["Ir", 7.789, 9.563, 8.136], ["Ir", 4.198, 9.244, 8.317], ["Ir", 5.091, 3.805, 8.602], ["Ir", 5.452, 1.137, 8.61], ["Ir", 8.845, 4.387, 9.047], ["Ir", 8.448, 7.072, 9.117], ["Ir", 9.22, 1.712, 9.188], ["Ir", 11.827, 10.288, 9.306], ["Ir", 2.693, 4.976, 9.46], ["Ir", 2.344, 7.666, 9.506], ["Ir", 3.157, 2.267, 9.657], ["Ir", 5.801, 10.846, 9.778], ["Ir", 6.109, 8.113, 9.818], ["C", 8.584, 9.888, 9.828], ["Ir", 6.534, 5.486, 10.05], ["Ir", 6.948, 2.809, 10.193], ["Ir", 7.359, 0.159, 10.335], ["Ir", 9.956, 8.682, 10.554], ["Ir", 10.329, 6.042, 10.629], ["Ir", 0.903, 3.37, 10.679], ["Ir", 1.288, 0.656, 10.821], ["Ir", 3.936, 9.262, 10.988], ["Ir", 4.279, 6.581, 11.036], ["Ir", 4.661, 3.914, 11.217], ["Ir", 5.012, 1.22, 11.34], ["Ir", 7.604, 9.81, 11.517], ["Ir", 8.05, 7.122, 11.689], ["Ir", 8.424, 4.459, 11.726], ["Ir", 8.85, 1.78, 11.908], ["Ir", 11.478, 10.387, 12.043], ["Ir", 2.069, 7.679, 12.172], ["Ir", 2.422, 5.001, 12.243], ["Ir", 2.773, 2.321, 12.379], ["Ir", 5.42, 10.926, 12.513], ["Ir", 5.791, 8.239, 12.65], ["Ir", 6.168, 5.56, 12.776], ["Ir", 6.542, 2.87, 12.878], ["Ir", 6.927, 0.182, 13.031], ["Ir", 9.573, 8.802, 13.214], ["Ir", 9.952, 6.112, 13.302], ["Ir", 10.327, 3.434, 13.406], ["Ir", 0.909, 0.74, 13.546], ["Ir", 3.541, 9.354, 13.683], ["Ir", 3.927, 6.65, 13.803], ["Ir", 4.295, 3.97, 13.925], ["Ir", 4.672, 1.282, 14.044], ["Ir", 7.31, 9.906, 14.224], ["Ir", 7.679, 7.223, 14.338], ["Ir", 8.062, 4.53, 14.421], ["Ir", 8.432, 1.84, 14.545], ["Ir", 11.083, 10.463, 14.706], ["Ir", 1.663, 7.77, 14.831], ["Ir", 2.03, 5.072, 14.954], ["Ir", 2.41, 2.388, 15.08], ["Ir", 5.053, 11.014, 15.208], ["Ir", 5.432, 8.32, 15.344], ["Ir", 5.8, 5.63, 15.47], ["Ir", 6.182, 2.945, 15.582], ["Ir", 6.558, 0.253, 15.726]], "upper_crystal": {"fills_the_heights_above_A": 15.79, "vectors_A": [[9.8028, 0.0, 0.0], [2.2622, 11.3109, 0.0], [0.377, -2.6895, 0.1282]], "atoms_A": [["Ir", 6.558, 0.253, 15.726]]}}, "run_times": ["relaxations of the guest in the boundary's holes, on the learned potential PET-MAD (241 atoms): 756 s on 32 vCPUs (Intel Xeon).", "r²SCAN relaxation of the boundary with its guest, in our DFT code (241 atoms): 644 s on 32 vCPUs (AMD EPYC).", "r²SCAN relaxation of the clean boundary, in our DFT code (239 atoms): 13 s on one H200.", "relaxations of the guest in the perfect crystal's holes, on the learned potential PET-MAD (145 atoms): 71 s on 32 vCPUs (AMD EPYC).", "r²SCAN relaxation of the guest in the perfect crystal, in our DFT code, 3 runs (144 to 145 atoms): 13 to 32 s each on one H200.", "r²SCAN single point of the perfect supercell, in our DFT code, 2 runs (144 atoms): 12 to 70 s each on one H200.", "r²SCAN single point of the guest in the perfect crystal, in our DFT code (145 atoms): 108 s on one H200.", "PBEsol relaxation of the bulk, in our DFT code (1 atoms): 6 s on 16 vCPUs (AMD EPYC).", "PBEsol single point of the guest in the perfect crystal, in our DFT code (145 atoms): 63 s on one H200.", "PBEsol single point of the perfect supercell, in our DFT code (144 atoms): 47 s on one H200.", "RPBE relaxation of the bulk, in our DFT code (1 atoms): 9 s on 16 vCPUs (AMD EPYC).", "RPBE single point of the guest in the perfect crystal, in our DFT code (145 atoms): 61 s on one H200.", "RPBE single point of the perfect supercell, in our DFT code (144 atoms): 40 s on one H200.", "r²SCAN single point of the bicrystal with its guests, in our DFT code (241 atoms): 98 s on one H100.", "r²SCAN single points of the grains' perfect crystals, in our DFT code (1 atoms): 13 s on one H200.", "PBEsol single point of the bicrystal with its guests, in our DFT code (241 atoms): 55 s on one H100.", "PBEsol single points of the grains' perfect crystals, in our DFT code (1 atoms): 9 s on one H200.", "RPBE single point of the bicrystal with its guests, in our DFT code (241 atoms): 61 s on one H100.", "RPBE single points of the grains' perfect crystals, in our DFT code (1 atoms): 13 s on one H200.", "r²SCAN single point of the bicrystal, in our DFT code (239 atoms): 85 s on one H200.", "PBEsol single point of the bicrystal, in our DFT code (239 atoms): 45 s on one H200.", "RPBE single point of the bicrystal, in our DFT code (239 atoms): 49 s on one H200.", "r²SCAN transmission in our DFT code (355 atoms): 13,420 s on 32 vCPUs (Intel Xeon).", "PBEsol transmission in our DFT code (355 atoms): 15,347 s on 32 vCPUs (AMD EPYC).", "LAK transmission in our DFT code (355 atoms): 394 s on one H100.", "PBEsol+SOC transmission in our DFT code, in which at least one calculation stopped for want of memory, 2 runs: 6 to 914 s each on 32 vCPUs (Intel Xeon).", "PBEsol+SOC transmission in our DFT code, 2 runs (354 to 355 atoms): 4,566 to 5,610 s each on one H100.", "r²SCAN transmission in our DFT code (354 atoms): 348 s on one H200.", "PBEsol transmission in our DFT code (354 atoms): 281 s on one H200.", "LAK transmission in our DFT code (354 atoms): 348 s on one H200.", "transmission in our DFT code, with no result as it ran out of memory: 138 s on one H200.", "r²SCAN relaxation of the boundary with its guests taken out again, in our DFT code (239 atoms): 756 s on 32 vCPUs (Intel Xeon)."]}